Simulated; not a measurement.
{"formula": "AgZn2AlS4", "space_group": "I-42m", "property": "point defect", "of": {"defect": "F on S's site"}, "method": {"name": "HSE06 supercell at one k-point, with the atoms held where r²SCAN left them after a search in PBEsol, and corrected for its size", "program": "VASP 6.6.1, with our DFT code for the band gap and the permittivities, and pydefect 0.10.1 for the correction", "known_error": "Twenty donors' levels were 0.13 eV from measured ones on average, but the eight deeper than 0.1 eV were 0.3 off and the worst 1.2."}, "notes": ["Charges from +1 to −1 were calculated, in a supercell of 48 atoms whose images lie 10.2 Å apart. There, at one mean-value k-point, away from Γ, VASP relaxed ten defect structures with PBEsol, and then, with r²SCAN, the best at each charge that the defect held. A relaxation stops, often at its first step in the second functional, once it is predicted to gain under 4 meV more in the first or 8 meV in the second, and that gain is counted. One that runs out of steps may have up to 50 meV left. The size correction (after Kumagai and Oba) uses a static permittivity of 8.1 to 8.3 by axis.", "Only the nearest neighbours are listed, so longer bonds may be left out.", "The remaining notes are on the crystal's structure and ground state.", "r²SCAN puts Cu's and Ag's filled d levels too high, so such a compound's gap is typically 0.6 to 1.1 eV too narrow, and can close."], "caution": "Some of these results are doubtful; see the notes after them.", "values": {"host_band_gap_eV": 3.09, "stable_charges": null, "transition_levels": [{"charges": "+1/-1", "above_valence_band_eV": null, "below_conduction_band_eV": null}]}, "structure": {"cell": {"a": 5.538, "c": 10.63}, "sites": [["Ag", "2a", 0, 0, 0], ["Zn", "4d", 0, 0.5, 0.25], ["Al", "2b", 0, 0, 0.5], ["S", "8i", 0.2292, 0.2292, 0.3711]], "relaxed_in": "r²SCAN", "starting_structure": "a calculated one from the Alexandria database"}, "ground_state": {"method": "r²SCAN", "program": "our DFT code", "energy_above_hull_meV_per_atom": 13, "magnetic_order": "none"}, "notes_on_the_results": {"notes": ["VASP then ran HSE06 on four of the defect's structures and on the perfect cell, with the atoms held. Those are the states that were stable in r²SCAN or might become so, and the hybrid hasn't tested any other charge. The valence-band top is the perfect cell's highest level, moved by r²SCAN's step from its k-point to the true top, and the gap of 3.1 eV is HSE06's by our DFT code.", "As the Fermi level rises through the gap, the defect's charge seems to go from +1 to −1. (+1/−1) isn't settled: at a charge of 0, the study in r²SCAN, with self-interaction taken out, traps its electron, and the hybrid binds it less than that study does, and by under 0.6 eV if at all, on a structure from that study. Whatever that state's energy, the charges +1 and −1 cross 2.50 eV above the valence-band top and 0.59 eV below the conduction-band bottom, so the donor level is at least that deep. The charge of −1 may not be stable at all, since the state at a charge of 0 may lie lower.", "Counting from the valence-band top, the study from r²SCAN's energies, in the same gap, has (+1/−1) at 2.35 eV.", "At a charge of +1, it has 1 Al at 1.71 Å and 1 Ag at 2.66 Å, where S had 1 Al at 2.26 Å, 2 Zn at 2.35 Å and 1 Ag at 2.52 Å (of which 2 Zn are now 2.98 to 3.24 Å away), and lies 0.5 Å off the site. At a charge of −1, it has 1 Al at 1.77 Å and 1 Zn at 2.04 Å, where S had 1 Al at 2.26 Å, 2 Zn at 2.35 Å and 1 Ag at 2.52 Å (of which 1 Ag is now 2.88 Å away and 1 Zn is now 3.19 Å away), and lies 1.5 Å off the site, and one Ag atom has moved 0.8 Å towards the defect's site.", "These further numbers aren't settled. A state at a charge of 0 isn't counted, since a carrier is bound less than in r²SCAN with its self-interaction taken out. If it is counted, then by HSE06's own states, at +1, 0 and −1, the metastable (+1/0) lies 0.26 eV below the conduction-band bottom.", "HSE06 often makes so wide a gap too narrow, by a few tenths of an eV or, in the widest, by over 2 eV, so levels may lie further from one edge or both than is given, and one just inside the true gap may be missed."]}, "run_times": {"this_property": ["Our DFT code, r²SCAN single point (8 atoms, 75 k-points): 6 s on 4 vCPUs (AMD EPYC).", "Our DFT code, HSE06 single point with band energies (8 atoms, 75 k-points, bands at 3 k-points): 30 s on 16 vCPUs (AMD EPYC).", "Our DFT code, r²SCAN single point with band energies (8 atoms, 147 k-points, bands at 4 k-points): 8 s on 4 vCPUs (AMD EPYC).", "Our DFT code, r²SCAN DFPT Γ-point phonons, permittivity and Born charges with their ground state (8 atoms, 5×5×5 k-mesh, further k-points of its own for the field's response): 22 s on 16 vCPUs (AMD EPYC).", "pydefect, finite-size charge corrections, 17 runs: 2 to 5 s each on 4 vCPUs (AMD EPYC), summing to 54 s.", "Its runs, timed or not, include those on the perfect crystal, and the semilocal search for the defect's structures."]}}